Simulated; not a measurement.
{"formula": "Cd", "space_group": "P6_3/mmc", "property": "sound speeds, the Debye temperature, and rough estimates of the thermal conductivity", "method": {"name": "Christoffel's equation for sound, starting from the crystal as relaxed in PBE", "program": "dft", "run_in": "PBE", "by_quantity": ["Debye temperature, longitudinal speed of sound, transverse speed of sound: PBE, from the elastic constants"], "in_general": "The elastic constants, from strained cells in the ground state's own method, give the speeds and the Debye temperature. Cahill's model gives the conductivity of a glass, and Slack's formula a rough one for the crystal, with no scattering calculated and the anharmonicity guessed from Poisson's ratio. In our test on 51 measured crystals, with r²SCAN's elastic constants, Slack's was typically off by a factor of 2.6, either way. The ground state's own program gives the stresses. Our own scripts fit the elastic constants to them, and apply the published formulas."}, "values": {"longitudinal_sound_speed_of_a_polycrystal_in_km/s": 2.71, "shear_sound_speed_of_a_polycrystal_in_km/s": 1.31, "Debye_mean_of_the_sound_speeds_in_km/s": 1.45, "highest_sound_speed_in_any_direction_in_km/s": 3.13, "lowest_sound_speed_in_any_direction_in_km/s": 1.17, "acoustic_impedance_of_a_polycrystal_in_MRayl": 22.2, "Debye_temperature_from_the_elastic_constants_in_K": 152, "least_lattice_thermal_conductivity_at_300_K_by_Cahill's_model_in_W/(m_K)": 0.36, "lattice_thermal_conductivity_at_300_K_by_Slack's_formula_in_W/(m_K)": null}, "structure": {"cell": {"a": 3.032, "c": 5.731}, "sites": [["Cd", "2c", "1/3", "2/3", 0.25]], "relaxed_in": "PBE", "starting_structure": "a measured one from the Crystallography Open Database"}, "notes_on_the_results": {"notes": ["Sound, from the elastic constants by the DFT code's PBE: in a polycrystal 2.71 km/s lengthwise and 1.31 in shear, from a bulk modulus of 41.5 GPa, a shear modulus of 14.0 GPa and a density of 8.18 g/cm³. Its acoustic impedance is 22.2 MRayl.", "The three waves' speeds in km/s are 3.13, 1.49 and 1.17 along a; 2.22, 1.17 and 1.17 along c. Over all directions they range from 1.17 to 3.13.", "Debye temperature: 152 K, from a mean speed of 1.45 km/s, which is over the single crystal's directions and weights the slowest waves most.", "Cahill's model gives 0.36 W/(m K) at 300 K for the conductivity that its lattice would have as a glass, which is roughly the least that it could have.", "In PBE it is a metal, whose electrons carry and scatter heat, so Slack's estimate is left out."]}, "run_times": {"this_calculation": ["PBE relaxation in a fixed cell for the elastic constants, 2 runs (2 atoms, 10,206 k-points, 1 step): 8 to 9 s each on 4 vCPUs (AMD EPYC).", "PBE relaxation in a fixed cell for the elastic constants, 2 runs (2 atoms, 10,206 k-points): 40 s (5 steps) and 41 s (4 steps) on 16 vCPUs.", "Together these used 23 vCPU-minutes."]}}